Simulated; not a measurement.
{"film": "Rh", "face": "Rh(111)", "precursor": "Rh(acac)(cod)", "co_reactants": ["(CH3)2NNH2"], "abbreviations": {"Hacac": "acetylacetone (enol), C5H8O2", "acac": "acetylacetonate, C5H7O2", "cod": "1,5-cyclooctadiene, C8H12"}, "about": "A calculated cycle of thermal atomic layer deposition (ALD), in growth on one face of the film itself, so it says nothing of nucleation on another material. Its values are calculated, and use a measurement only where they say so. The precursor and the process may never have been tried, and volatility wasn't calculated. * marks an adsorbed species, (g) a gas and (s) a solid. Formulas show which atoms are joined, and no multiple bonds.", "caveat": "In rev-vdW-DF2's tests of this slab with Cl, CO and an adatom, a finer k-mesh than the energies' moved an energy of adsorption by up to 0.01 eV (0.6%), a wider cell (where the site was the same) by 0.04 eV (2.1%), and more held layers by 0.06 eV (3.0%), where the percentages are of those energies' mean size. The clean slab has no moment in rev-vdW-DF2, but r²SCAN+rVV10 has a magnetic state that is 3 meV an atom lower, which isn't used.", "series": ["Thermal ALD on Rh(111) with (CH3)2NNH2, in which the metal's precursor changes", "Thermal ALD on Rh(111) from Rh(acac)(cod), in which the co-reactant changes", "Thermal ALD from Rh(acac)(cod) and (CH3)2NNH2, in which the film or its face changes"], "conditions": "Rh(acac)(cod) at 10 Pa for 2 s, then (CH3)2NNH2 at 100 Pa for 10 s, each followed by 5 s in vacuum.", "method": {"slab": "The slab was cut from the crystal at rev-vdW-DF2's lattice (a = 3.811 Å), and is 6.6 Å thick, with its lowest 50% of atoms held.", "dft": "Plane-wave PAW DFT in our DFT code. Each adsorbed fragment and each step was calculated alone on a slab about 11 to 14 Å wide. Learned potentials proposed poses and paths, and rev-vdW-DF2 gave the structures and the adsorbates' harmonic vibrations. r²SCAN+rVV10, optB88-vdW and RPBE are single points on those. optB88-vdW is close kin to rev-vdW-DF2, so their agreement shows little. RPBE has no dispersion, and can leave a molecule unbound on those structures, which acts as a false barrier to its landing, so its kinetics means little for bulky precursors.", "network": "The steps were listed by rule: the loss of each ligand, the scissions of small fragments, chosen transfers of H and of ligands, and the ways to volatile products. A step outside that list may be faster. A metal complex or silane that any of our cycles doses is taken only in the pose in which it lands, even where a step makes it on the face. Some have a form that is lower by 0.2 to about 2 eV, so such a step can be far too slow. A larger ligand breaks down only by the one or two routes that a rough search with the learned potential PET-MAD found easiest, and takes H in one order. That choice matters: for one Ru precursor, adding other cycles' carbon fragments cut the growth 7 to 600 times, and the precursor's own deposition thousands of times.", "rates": "Harmonic transition-state theory, on the adsorbates' own modes less a saddle's lowest, with those under 50 cm⁻¹ raised to that, and ideal gases with their full entropy. There's no tunnelling, and equivalent paths count once. Diffusion and a molecule's landing in its adsorbed state are assumed to have no barrier. An atom joins or leaves a solid, with no barrier, as a bare adatom. On a flat face a lone one usually lies well above the solid, so the last ligand may leave more easily at a real step or island. A metal atom can also do so with one of the face's O, as at a kink, and in a further run with one halogen. Either can give etching, which may or may not be real. Where DFT's layers of a compound film's own elements, or of Al or Zn, gather into islands, atoms also pass straight between those and the solids, which can speed etching as well as growth, though a step's values are a lone adatom's. Other atoms first have to leave theirs.", "simulation": "Our own mean-field rate equations, with 15 sites a nm² and nothing fitted to measurements, ran from the clean face for up to 100 cycles. Residues can go on building up for thousands, so even a growth that isn't marked as still changing may later fall, or stop. By-products never return, one with a metal, Si or B but no C or H leaves no faster than its vapour pressure in that functional allows (where it isn't also a reactant, and the calculated solids and 100 Pa of O2 can make it up; RPBE's is often many powers of ten above the others', and can give false etching), and the face keeps its structure. In a cycle, residues stay on top and block the face, and a solid that their chemical potentials favour is only noted. The precursor was also run by itself, on the steps that all its cycles on this face share, and once more with its metal's carbides, nitrides, oxides and phosphides free to grow and one atomic layer of the film within reach. Any carbon of its own can also become graphite, with no barrier, in a third such run, and in no other. In those three its own O, and its N except on a nitride, are crowded as its other fragments are. No other solid has a surface of its own, so the model can miss the growth of an oxide that ends a real window. The cycles ended sooner only where they repeated exactly, or were very slow to integrate. Any others are marked as still changing if their deposit varied by over 5% plus 0.005 atoms a nm² in the last 30, unless they swing. A swing's mean can depend on the time steps. Bare foreign adatoms that are under 1e-20 a site name no solid, unless the face also holds islands of them, or bare carbon chains.", "crowding": "A fragment's binding weakens as in DFT's layers of it, or of one with the same two or more atoms other than H, and steeply beyond the densest, which a small cell can make too sharp for a large ligand. Any other, and NH3, is raised by the layer's spreading pressure times its van der Waals footprint, and if it's volatile by at most its binding. Any attraction in DFT's layers is left out, unless single atoms gather into islands. A gas with a calculated vapour pressure counts as volatile above 1e-4 Pa, a sharp switch that can itself start or stop the growth. Only this cycle's own layers lend their curves, so another cycle on this face may crowd the same fragment differently. A molecule that may lie on top of the layer takes almost no room, so one that evaporates slowly can pile up past a layer. A metal complex's saddle is raised as its reactants are, and any other by the mean of its two sides. There are no hydrogen bonds between unlike species, so NH3 and H2O are hindered too much. In 5678 of our rev-vdW-DF2 calculations of a fragment or a saddle in a layer of another, made after this rule was chosen, the mean rise was 0.52 eV, and 0.80 eV by this rule, whose mean error was 0.50 eV (77% of the rises' mean size). 40% of those layers were of O, CO, Cl or F, and 75% on pure metals. A full layer can jam, since a step's products need their whole size in it, which can give a false lack of growth. Growth can be very sensitive to those sizes: making one residue 7% smaller cut one cycle's a hundredfold, and giving fragments that differ only in H their own sizes, in place of one, moved some onsets by over 200 K, in several functionals alike. The model also assumes that H crowds only H, that bare metal atoms crowd only each other, that a co-reactant's own O, N, halogen, Si, B, Al or Zn species crowd only each other (but for O beside a halide or oxide precursor), and that all the rest crowd each other. In DFT's layers those groups do crowd each other. The assumption stands in for a real layer's defects and for reactions on top of it, so the groups' amounts can add up to more than a real face holds. One further run has a single group. Where a layer was calculated in two cells, and its lone fragment binds more strongly in the wider one than in the narrower, that gain counts as part of the crowding here, also for the fragments that take its curve, and so isn't in the printed steps."}, "checks_against_measurements": ["This model missed our pass mark against published processes (70% of each outcome right, and temperatures within 50 K, better than guessing their median and 75% in order). So did an earlier version, whose cases guided its changes. It ran at its own doses, on flat faces, and is fitted to no case, but wasn't built blind to any. Growth counted, self-limited or not, at any temperature that the paper tried, unless one foreign solid stayed favoured. The figures are rev-vdW-DF2's. Its new cases are too few for a pass. Of 6 processes that grew the metal, it grew it in 3, but all of those are just old cases with one more dose. In 6 that grew an oxide or a nitride, it grew no metal, but nothing else either. For 7 precursors, its temperatures of decomposition were a mean 219 K from the published ones (42% of the absolute temperature; +162 K with its sign), or 120 K (23%; +40 K) if their carbon can become graphite, against 85 K for guessing their median. Many of the published ones are only upper bounds, and one is disputed. On the old cases, which are no test of the changes, it grew the metal in 19 of the 24 that did (RPBE in 4, and rev-vdW-DF2 in 2 if every adsorbate crowds every other), and wrongly in 3 of the 11 that didn't. It was off by 78 K (16%; +58 K) in 18 lowest reported temperatures of growth, against 47 K for guessing, and by 267 K (50%; +255 K) in 8 of decomposition, or 126 K (24%; +37 K) with graphite, against 86 K. Temperatures outside 50 to 650 °C count as those ends, and without graphite 9 of the 15 precursors didn't decompose below 650 °C. Most of the processes that grew the metal burn the ligands of Ru, Rh or Ir, and none confirms the model's growth from a chloride, or of a silicide or an aluminide.", "Against the tabulated enthalpies of 26 whole reactions of 12 precursors (halides, carbonyls and RuO₄), for each molecule of precursor, the mean absolute error was 1.57 eV (47% of the mean size) in rev-vdW-DF2, 1.59 (47%) in r²SCAN+rVV10, 1.94 (57%) in optB88-vdW and 1.76 (52%) in RPBE. Every one was too far uphill in every method, so the methods' spread doesn't show this error. VASP repeated three of them in all but RPBE, and was a further 0.05 to 0.36 eV uphill (2% to 13% of the error). In rev-vdW-DF2, 93 differences between them of over 0.3 eV (5.1 on average) were 15% off, and 95% had the right sign. So rev-vdW-DF2 missed our pass mark (0.5 eV and 15%). For 3 that burn two precursors' ligands, the mean absolute error was 5.53 eV (8.9% of the mean size) in rev-vdW-DF2, 4.46 (7.1%) in r²SCAN+rVV10, 5.67 (9.1%) in optB88-vdW and 4.88 (7.8%) in RPBE. So rev-vdW-DF2 missed our pass mark (the same).", "Against 15 barriers of small molecules on Ru, Rh, Ir and NiAl, derived from measurements (three are those of functionals that match molecular beams, one of them RPBE), the mean absolute error was 0.41 eV (46% of the mean size) in rev-vdW-DF2, 0.50 (55%) in r²SCAN+rVV10, 0.35 (39%) in optB88-vdW and 0.16 (18%) in RPBE. On average rev-vdW-DF2 put the 7 from the gas 0.56 eV (77%) too low, the 5 splittings on the surface 0.29 eV (31%) too low and the 3 recombinations 0.28 eV (22%) too high. In rev-vdW-DF2, 29 differences between them of over 0.2 eV (0.87 on average) were 58% off, and 86% had the right sign. So rev-vdW-DF2 missed our pass mark (0.2 eV and 25%, with differences under 50% off and 85% right in sign). RPBE met it. Trends between faces are barely tested. No measured case had a halogen, a precursor or a large ligand, or was on Mo or a silicide.", "Against 9 binding energies of H, O and small molecules on Ru, Rh and Ir, derived from measurements, the mean absolute error was 0.33 eV (29% of the mean size) in rev-vdW-DF2, 0.49 (43%) in r²SCAN+rVV10, 0.33 (29%) in optB88-vdW and 0.29 (25%) in RPBE. In rev-vdW-DF2, all of them were too strong. RPBE's error is mostly that of NH₃ and two alkanes, which it binds too weakly or not at all. In rev-vdW-DF2, 7 differences between them of over 0.2 eV (0.61 on average) were 25% off, and 100% had the right sign. So rev-vdW-DF2 missed our pass mark (0.2 eV and 25%, with differences under 50% off and 85% right in sign). Trends between faces are barely tested. No measured case had a halogen, a precursor or a large ligand, or was on Mo or a compound."], "this_network": {"fragments": 116, "steps": {"with a saddle": 171, "with an estimated top": 3}, "layers": 18}, "how_steps_are_given": "Each functional's list is the reaction energy and the barrier (electronic, in eV), and log10 of the rate constant per second at 200, 300 and 400 °C. All are for the bare face, and count from reactants that lie apart, so crowding changes them. A rate is the constant times each reactant's coverage, and a landing's is for one site at its dose's pressure. The bonds and the prefactor are rev-vdW-DF2's, and the prefactor goes with the electronic barrier at 300 °C. The lists of fastest steps rank only scissions, chosen transfers and desorption, and not additions or most other reverse steps, which may be faster.", "cycle": {"simulation": "rev-vdW-DF2's at 475 °C", "outcome": "self-limited growth, with solid C favoured", "its last cycle's balance for each Rh atom, to two figures, without traces but with side reactions, which an endless supply of gas can make huge": "Rh(acac)(cod)(g) + 96000 (CH3)2NNH2(g) → Rh(s) + 12000 CH3NCH2(g) + 0.085 CH2CO(g) + 170000 HCN(g) + 1.9 CO(g) + 270000 H2(g) + 5700 N2(g) + 30 NH3(g)", "route": "One closed route along that cycle's net flows, for one unit of Rh. Others run beside it, so its net reaction needn't be the balance.", "net": {"reaction": "Rh(acac)(cod)(g) + 11 (CH3)2NNH2(g) → Rh(s) + 11 CH3NCH2(g) + 11 HCN(g) + 2 CO(g) + 41/2 H2(g)", "electronic energy, and free energy at 200, 300 and 400 °C with each gas at 1 bar, in eV": {"rev-vdW-DF2": [24.14, -4.55, -9.28, -14.07], "r²SCAN+rVV10": [27.56, -1.13, -5.86, -10.66], "optB88-vdW": [22.38, -6.31, -11.04, -15.83], "RPBE": [18.45, -10.24, -14.97, -19.77]}, "agreement": "The functionals agree on the sign at 300 °C, where they differ by up to 9.11 eV, or 89% of its mean size.", "by_other_methods": {"about": "Enthalpy at 298 K, partly from measurement. The gases and the solid's free atoms are in each method, in Gaussians, with rev-vdW-DF2's vibrations. The atoms condense by their elements' measured enthalpies of sublimation (CRC Handbook, 2000), and a compound forms from its elements in rev-vdW-DF2. It has no spin–orbit coupling, whose lowering of a heavy atom would put deposition further downhill. No rate or simulation uses it. Against the tabulated enthalpies of 12 reductions of gaseous halides and oxides by H₂, the mean absolute error was 0.46 eV (20% of the mean size) in ωB97M-V, 0.55 (23%) in ωB97M(2) and 0.35 (15%) in CCSD(T). So ωB97M-V missed our pass mark (0.5 eV and 15%). On the 26 reactions by which the slabs' methods were checked, the mean absolute error was 0.72 eV (21% of the mean size) in ωB97M-V, 0.85 (25%) in ωB97M(2) and 0.32 (9.4%) in CCSD(T). On the 3 that burn ligands, the mean absolute error was 1.68 eV (2.7% of the mean size) in ωB97M-V, 1.68 (2.7%) in ωB97M(2) and 0.32 (2.1%) in CCSD(T) (on the 1 that gave a value). No scored case had Rh or Ir.", "enthalpy_at_25_°C_eV": {"CCSD(T)": 15.2, "ωB97M-V": 17.36, "ωB97M(2)": 16.76}}}, "doses": [{"dose": "Rh(acac)(cod)", "sum": "Rh(acac)(cod)(g) + 3 N* → Rh(s) + 2 CCHCHC* + 3 HCN(g) + 2 CO(g) + 6 H2(g)", "steps": [{"step": "Rh(acac)(cod)(g) → Rh(acac)(cod)*", "rev-vdW-DF2": [-2.69, 0.0, 3.7, 3.6, 3.6], "r²SCAN+rVV10": [-3.38, 0.0, 3.7, 3.6, 3.6], "optB88-vdW": [-2.74, 0.0, 3.7, 3.6, 3.6], "RPBE": [0.5, 0.5, -8.7, -7.8, -7.1]}, {"step": "Rh(acac)(cod)* → Rh(cod)* + acac*", "rev-vdW-DF2": [0.01, 0.35, 10.0, 10.7, 11.2], "r²SCAN+rVV10": [0.12, 0.48, 8.7, 9.6, 10.3], "optB88-vdW": [0.04, 0.36, 9.9, 10.6, 11.1], "RPBE": [-0.37, 0.08, 12.9, 13.1, 13.1], "bonds_at_the_saddle": "Rh–O 3.06 Å", "log10_prefactor": 13.8}, {"step": "Rh(cod)* → Rh(cyclo[CH2CH2CHCHCH2CHCHCH])* + H*", "rev-vdW-DF2": [0.12, 0.98, 3.3, 4.9, 6.0], "r²SCAN+rVV10": [0.09, 0.9, 4.1, 5.5, 6.6], "optB88-vdW": [0.18, 1.06, 2.4, 4.2, 5.4], "RPBE": [0.2, 1.36, -0.8, 1.5, 3.2], "bonds_at_the_saddle": "C–H 1.18 Å", "log10_prefactor": 13.5}, {"step": "Rh(cyclo[CH2CH2CHCHCH2CHCHCH])* → Rh* + cyclo[CH2CH2CHCHCH2CHCHCH]*", "note": "Its top is the highest of several saddles.", "rev-vdW-DF2": [0.19, 1.14, 1.4, 3.3, 4.5], "r²SCAN+rVV10": [-0.02, 1.01, 2.8, 4.4, 5.5], "optB88-vdW": [0.3, 1.21, 0.6, 2.6, 4.0], "RPBE": [1.02, 1.96, -7.3, -4.0, -1.6], "bonds_at_the_saddle": "Rh–C 2.02 Å", "log10_prefactor": 13.3}, {"step": "cyclo[CH2CH2CHCHCH2CHCHCH]* → cyclo[CH2CHCHCHCH2CHCHCH]* + H*", "rev-vdW-DF2": [-0.43, 0.4, 9.9, 10.5, 10.9], "r²SCAN+rVV10": [-0.5, 0.38, 10.1, 10.6, 11.0], "optB88-vdW": [-0.34, 0.5, 8.9, 9.6, 10.2], "RPBE": [-0.25, 0.55, 8.4, 9.2, 9.8], "bonds_at_the_saddle": "C–H 1.48 Å", "log10_prefactor": 14.0}, {"step": "cyclo[CH2CHCHCHCH2CHCHCH]* → cyclo[CCHCH2CHCHCHCH2CH]* + H*", "rev-vdW-DF2": [0.06, 0.55, 8.6, 9.4, 10.0], "r²SCAN+rVV10": [0.03, 0.55, 8.5, 9.3, 9.9], "optB88-vdW": [0.13, 0.62, 7.8, 8.7, 9.4], "RPBE": [0.11, 0.61, 7.9, 8.8, 9.5], "bonds_at_the_saddle": "C–H 1.62 Å", "log10_prefactor": 14.2}, {"step": "cyclo[CCHCH2CHCHCHCH2CH]* → cyclo[CCCH2CHCHCHCH2CH]* + H*", "rev-vdW-DF2": [-0.12, 0.45, 9.4, 10.1, 10.5], "r²SCAN+rVV10": [-0.14, 0.46, 9.3, 10.0, 10.4], "optB88-vdW": [-0.06, 0.51, 8.8, 9.5, 10.1], "RPBE": [-0.08, 0.5, 8.9, 9.6, 10.1], "bonds_at_the_saddle": "C–H 1.57 Å", "log10_prefactor": 14.0}, {"step": "cyclo[CCCH2CHCHCHCH2CH]* → cyclo[CCCH2CHCHCCH2CH]* + H*", "rev-vdW-DF2": [-0.08, 0.58, 8.2, 9.0, 9.6], "r²SCAN+rVV10": [-0.11, 0.59, 8.0, 8.9, 9.5], "optB88-vdW": [0.08, 0.73, 6.6, 7.7, 8.5], "RPBE": [0.13, 0.79, 6.0, 7.2, 8.1], "bonds_at_the_saddle": "C–H 1.52 Å", "log10_prefactor": 14.1}, {"step": "cyclo[CCCH2CHCHCCH2CH]* → cyclo[CCCH2CHCHCCHCH]* + H*", "rev-vdW-DF2": [-0.29, 0.53, 9.0, 9.7, 10.3], "r²SCAN+rVV10": [-0.36, 0.49, 9.4, 10.1, 10.6], "optB88-vdW": [-0.18, 0.66, 7.6, 8.6, 9.3], "RPBE": [-0.19, 0.64, 7.9, 8.8, 9.5], "bonds_at_the_saddle": "C–H 1.49 Å", "log10_prefactor": 14.4}, {"step": "cyclo[CCCH2CHCHCCHCH]* → cyclo[CCCHCHCCHCHCH]* + H*", "rev-vdW-DF2": [-0.32, 0.69, 7.0, 8.1, 8.8], "r²SCAN+rVV10": [-0.42, 0.64, 7.4, 8.4, 9.2], "optB88-vdW": [-0.28, 0.76, 6.1, 7.4, 8.3], "RPBE": [-0.28, 0.75, 6.2, 7.5, 8.3], "bonds_at_the_saddle": "C–H 1.48 Å", "log10_prefactor": 14.1}, {"step": "cyclo[CCCHCHCCHCHCH]* → CCHCHCHCCHCHC*", "rev-vdW-DF2": [-0.56, 0.98, 3.1, 4.8, 6.1], "r²SCAN+rVV10": [-0.74, 0.96, 3.2, 4.9, 6.2], "optB88-vdW": [-0.52, 1.02, 2.5, 4.4, 5.7], "RPBE": [-0.53, 1.0, 2.8, 4.6, 5.9], "bonds_at_the_saddle": "C–C 1.95 Å", "log10_prefactor": 13.4}, {"step": "acac* → CH3C(O)CHC(CH2)O* + H*", "rev-vdW-DF2": [-0.29, 0.39, 10.5, 11.1, 11.4], "r²SCAN+rVV10": [-0.41, 0.32, 11.2, 11.6, 11.9], "optB88-vdW": [-0.25, 0.46, 9.8, 10.4, 10.9], "RPBE": [-0.26, 0.43, 10.1, 10.7, 11.2], "bonds_at_the_saddle": "C–H 1.42 Å", "log10_prefactor": 14.5}, {"step": "CH3C(O)CHC(CH2)O* → CH2C(O)CHC(CH2)O* + H*", "rev-vdW-DF2": [-0.4, 0.26, 10.7, 10.9, 11.1], "r²SCAN+rVV10": [-0.52, 0.2, 11.3, 11.4, 11.6], "optB88-vdW": [-0.29, 0.39, 9.3, 9.8, 10.2], "RPBE": [-0.12, 0.52, 7.9, 8.7, 9.2], "bonds_at_the_saddle": "C–H 1.44 Å", "log10_prefactor": 13.2}, {"step": "CH2C(O)CHC(CH2)O* → CH2C(O)CHC(CH)O* + H*", "rev-vdW-DF2": [0.54, 1.13, 3.2, 5.1, 6.4], "r²SCAN+rVV10": [0.63, 1.24, 2.0, 4.1, 5.5], "optB88-vdW": [0.62, 1.2, 2.4, 4.4, 5.8], "RPBE": [0.38, 0.99, 4.7, 6.3, 7.4], "bonds_at_the_saddle": "C–H 1.58 Å", "log10_prefactor": 15.0}, {"step": "CH2C(O)CHC(CH)O* → CH2C(O)CHCO* + CH*", "rev-vdW-DF2": [-0.68, 0.52, 7.8, 8.7, 9.4], "r²SCAN+rVV10": [-0.86, 0.52, 7.8, 8.7, 9.4], "optB88-vdW": [-0.59, 0.6, 7.0, 8.1, 8.8], "RPBE": [-0.45, 0.65, 6.4, 7.6, 8.4], "bonds_at_the_saddle": "C–C 1.82 Å", "log10_prefactor": 13.3}, {"step": "CCHCHCHCCHCHC* → CHCHCHC* + CCHCHC*", "rev-vdW-DF2": [0.26, 1.37, -0.4, 2.1, 3.9], "r²SCAN+rVV10": [0.2, 1.45, -1.3, 1.3, 3.2], "optB88-vdW": [0.35, 1.34, -0.1, 2.3, 4.1], "RPBE": [0.24, 1.23, 1.1, 3.3, 4.9], "bonds_at_the_saddle": "C–C 1.98 Å", "log10_prefactor": 14.1}, {"step": "CH2C(O)CHCO* → CH2C(CH)O* + CO*", "rev-vdW-DF2": [-0.26, 0.82, 5.4, 6.9, 7.9], "r²SCAN+rVV10": [-0.28, 0.91, 4.4, 6.1, 7.3], "optB88-vdW": [-0.23, 0.81, 5.5, 7.0, 8.0], "RPBE": [-0.44, 0.6, 7.7, 8.8, 9.6], "bonds_at_the_saddle": "C–C 1.83 Å", "log10_prefactor": 14.1}, {"step": "CH2C(CH)O* → CH2C(C)O* + H*", "rev-vdW-DF2": [-0.1, 0.45, 10.3, 10.9, 11.4], "r²SCAN+rVV10": [-0.17, 0.56, 9.1, 10.0, 10.6], "optB88-vdW": [-0.02, 0.47, 10.1, 10.8, 11.3], "RPBE": [-0.04, 0.23, 12.6, 12.9, 13.1], "bonds_at_the_saddle": "C–H 1.55 Å", "log10_prefactor": 14.9}, {"step": "CH2C(C)O* → CH2CO* + C*", "rev-vdW-DF2": [-0.29, 0.55, 8.4, 9.3, 10.0], "r²SCAN+rVV10": [-0.39, 0.65, 7.3, 8.5, 9.3], "optB88-vdW": [-0.27, 0.54, 8.5, 9.4, 10.1], "RPBE": [-0.27, 0.39, 10.1, 10.8, 11.2], "bonds_at_the_saddle": "C–C 1.99 Å", "log10_prefactor": 14.2}, {"step": "CHCHCHC* → CCHCHC* + H*", "rev-vdW-DF2": [-0.25, 0.33, 10.8, 11.2, 11.5], "r²SCAN+rVV10": [-0.31, 0.3, 11.0, 11.4, 11.7], "optB88-vdW": [-0.21, 0.38, 10.2, 10.7, 11.1], "RPBE": [-0.23, 0.36, 10.4, 10.9, 11.3], "bonds_at_the_saddle": "C–H 1.57 Å", "log10_prefactor": 14.1}, {"step": "CH2CO* → CHCO* + H*", "rev-vdW-DF2": [-0.17, 0.5, 9.6, 10.3, 10.8], "r²SCAN+rVV10": [-0.14, 0.56, 8.9, 9.7, 10.3], "optB88-vdW": [-0.12, 0.55, 9.0, 9.8, 10.4], "RPBE": [-0.26, 0.4, 10.6, 11.2, 11.6], "bonds_at_the_saddle": "C–H 1.54 Å", "log10_prefactor": 14.7}, {"step": "CHCO* → CO* + CH*", "rev-vdW-DF2": [-1.19, 0.24, 11.0, 11.4, 11.7], "r²SCAN+rVV10": [-1.33, 0.2, 11.4, 11.8, 12.0], "optB88-vdW": [-1.13, 0.32, 10.1, 10.7, 11.0], "RPBE": [-1.11, 0.31, 10.2, 10.8, 11.1], "bonds_at_the_saddle": "C–C 1.59 Å", "log10_prefactor": 13.5}, {"step": "CO* → CO(g)", "times": "2", "rev-vdW-DF2": [2.1, 2.1, -5.7, -1.9, 0.7], "r²SCAN+rVV10": [2.3, 2.3, -7.8, -3.7, -0.8], "optB88-vdW": [2.0, 2.0, -4.6, -1.0, 1.5], "RPBE": [1.58, 1.58, -0.2, 2.7, 4.6], "log10_prefactor": 16.6}, {"step": "CH* + N* → HCN*", "times": "2", "rev-vdW-DF2": [0.73, 1.59, -3.6, -0.6, 1.5], "r²SCAN+rVV10": [0.85, 1.72, -5.0, -1.8, 0.5], "optB88-vdW": [0.66, 1.6, -3.7, -0.7, 1.4], "RPBE": [0.63, 1.56, -3.2, -0.3, 1.7], "bonds_at_the_saddle": "C–N 1.80 Å", "log10_prefactor": 13.4}, {"step": "C* + N* → CN*", "rev-vdW-DF2": [0.47, 1.88, -6.2, -2.8, -0.4], "r²SCAN+rVV10": [0.58, 2.05, -8.1, -4.3, -1.6], "optB88-vdW": [0.36, 1.87, -6.2, -2.8, -0.3], "RPBE": [0.3, 1.81, -5.5, -2.2, 0.2], "bonds_at_the_saddle": "C–N 1.84 Å", "log10_prefactor": 13.7}, {"step": "CN* + H* → HCN*", "rev-vdW-DF2": [-0.02, 0.82, 4.6, 6.1, 7.2], "r²SCAN+rVV10": [0.11, 0.87, 4.0, 5.6, 6.8], "optB88-vdW": [-0.05, 0.84, 4.4, 5.9, 7.0], "RPBE": [-0.04, 0.81, 4.6, 6.1, 7.2], "bonds_at_the_saddle": "C–H 1.44 Å", "log10_prefactor": 13.3}, {"step": "HCN* → HCN(g)", "times": "3", "rev-vdW-DF2": [1.53, 1.53, 0.9, 3.6, 5.5], "r²SCAN+rVV10": [1.79, 1.79, -1.9, 1.4, 3.6], "optB88-vdW": [1.42, 1.42, 2.1, 4.7, 6.4], "RPBE": [0.79, 0.79, 8.8, 10.2, 11.1], "log10_prefactor": 17.1}, {"step": "2 H* → H2*, with no saddle by assumption", "times": "6", "note": "Many starts of H2* fell apart as they relaxed on the learned potential PET-MAD, so the simulation lets it split and rejoin with no saddle, beside any path that has one. DFT didn't test that.", "reaction_energy_eV": {"rev-vdW-DF2": 0.57, "r²SCAN+rVV10": 0.62, "optB88-vdW": 0.53, "RPBE": 0.53}}, {"step": "H2* → H2(g)", "times": "6", "rev-vdW-DF2": [0.47, 0.47, 9.4, 10.2, 10.7], "r²SCAN+rVV10": [0.65, 0.65, 7.4, 8.6, 9.3], "optB88-vdW": [0.39, 0.39, 10.3, 10.9, 11.3], "RPBE": [0.22, 0.22, 12.0, 12.3, 12.6], "log10_prefactor": 14.3}, {"step": "Rh* → Rh(s)", "reaction_energy_eV": {"rev-vdW-DF2": -1.55, "r²SCAN+rVV10": -1.62, "optB88-vdW": -1.47, "RPBE": -1.36}}]}, {"dose": "(CH3)2NNH2", "sum": "11 (CH3)2NNH2(g) + 2 CCHCHC* → 11 CH3NCH2(g) + 8 HCN(g) + 29/2 H2(g) + 3 N*", "steps": [{"step": "(CH3)2NNH2(g) → (CH3)2NNH2*", "times": "11", "rev-vdW-DF2": [-1.7, 0.0, 5.0, 5.0, 4.9], "r²SCAN+rVV10": [-1.99, 0.0, 5.0, 5.0, 4.9], "optB88-vdW": [-1.72, 0.0, 5.0, 5.0, 4.9], "RPBE": [-0.36, 0.0, 3.1, 2.7, 2.4]}, {"step": "(CH3)2NNH2* → N(CH3)2* + NH2*", "times": "11", "rev-vdW-DF2": [-1.04, 0.38, 10.2, 10.8, 11.2], "r²SCAN+rVV10": [-1.17, 0.48, 9.1, 9.9, 10.4], "optB88-vdW": [-1.04, 0.33, 10.8, 11.3, 11.6], "RPBE": [-0.96, 0.33, 10.8, 11.3, 11.6], "bonds_at_the_saddle": "N–N 2.12 Å", "log10_prefactor": 14.1}, {"step": "CCHCHC* → CHCHC* + C*", "times": "2", "rev-vdW-DF2": [0.54, 1.53, -2.7, 0.0, 2.0], "r²SCAN+rVV10": [0.39, 1.54, -2.8, 0.0, 1.9], "optB88-vdW": [0.56, 1.56, -3.1, -0.3, 1.7], "RPBE": [0.59, 1.58, -3.3, -0.4, 1.6], "bonds_at_the_saddle": "C–C 2.08 Å", "log10_prefactor": 13.5}, {"step": "N(CH3)2* → CH3NCH2* + H*", "times": "11", "rev-vdW-DF2": [-0.31, 0.45, 9.2, 9.8, 10.3], "r²SCAN+rVV10": [-0.35, 0.46, 9.1, 9.8, 10.3], "optB88-vdW": [-0.24, 0.54, 8.2, 9.1, 9.7], "RPBE": [-0.22, 0.53, 8.4, 9.2, 9.8], "bonds_at_the_saddle": "C–H 1.47 Å", "log10_prefactor": 13.8}, {"step": "CH3NCH2* → CH3NCH2(g)", "times": "11", "rev-vdW-DF2": [1.77, 1.77, -0.2, 2.9, 5.1], "r²SCAN+rVV10": [2.03, 2.03, -3.0, 0.6, 3.2], "optB88-vdW": [1.73, 1.73, 0.3, 3.3, 5.5], "RPBE": [0.65, 0.65, 11.7, 12.7, 13.1], "log10_prefactor": 18.5}, {"step": "CHCHC* → CHC* + CH*", "times": "2", "rev-vdW-DF2": [-0.07, 1.14, 2.0, 4.1, 5.5], "r²SCAN+rVV10": [-0.16, 1.19, 1.5, 3.6, 5.1], "optB88-vdW": [0.0, 1.17, 1.7, 3.8, 5.2], "RPBE": [-0.01, 1.18, 1.6, 3.7, 5.2], "bonds_at_the_saddle": "C–C 2.00 Å", "log10_prefactor": 14.1}, {"step": "CHC* → CH* + C*", "times": "2", "rev-vdW-DF2": [-0.45, 0.87, 3.6, 5.2, 6.3], "r²SCAN+rVV10": [-0.57, 0.85, 3.9, 5.4, 6.5], "optB88-vdW": [-0.45, 0.86, 3.7, 5.2, 6.3], "RPBE": [-0.42, 0.87, 3.6, 5.1, 6.3], "bonds_at_the_saddle": "C–C 2.29 Å", "log10_prefactor": 12.8}, {"step": "NH2* → NH* + H*", "times": "11", "rev-vdW-DF2": [-0.28, 0.91, 5.2, 6.6, 7.6], "r²SCAN+rVV10": [-0.34, 0.91, 5.1, 6.5, 7.6], "optB88-vdW": [-0.22, 0.98, 4.4, 6.0, 7.1], "RPBE": [-0.19, 1.01, 4.0, 5.7, 6.8], "bonds_at_the_saddle": "N–H 1.41 Å", "log10_prefactor": 14.6}, {"step": "NH* → H* + N*", "times": "11", "rev-vdW-DF2": [0.08, 1.17, 2.4, 4.3, 5.7], "r²SCAN+rVV10": [-0.01, 1.18, 2.2, 4.2, 5.6], "optB88-vdW": [0.15, 1.23, 1.8, 3.8, 5.3], "RPBE": [0.13, 1.2, 2.0, 4.0, 5.4], "bonds_at_the_saddle": "N–H 1.46 Å", "log10_prefactor": 14.6}, {"step": "CH* + N* → HCN*", "times": "4", "values": "as above"}, {"step": "C* + N* → CN*", "times": "4", "values": "as above"}, {"step": "CN* + H* → HCN*", "times": "4", "values": "as above"}, {"step": "HCN* → HCN(g)", "times": "8", "values": "as above"}, {"step": "2 H* → H2*", "times": "29/2", "rev-vdW-DF2": [0.57, 0.59, 7.6, 8.9, 9.8], "r²SCAN+rVV10": [0.62, 0.63, 7.1, 8.5, 9.4], "optB88-vdW": [0.53, 0.57, 8.1, 9.3, 10.1], "RPBE": [0.53, 0.55, 8.1, 9.3, 10.1], "bonds_at_the_saddle": "H–H 1.17 Å", "log10_prefactor": 14.1}, {"step": "H2* → H2(g)", "times": "29/2", "values": "as above"}]}]}, "competing_reactions": {"fastest_steps_of_each_reactant_and_ligand": {"Rh(acac)(cod)*": [{"step": "Rh(acac)(cod)* → Rh(cod)* + acac*", "values": "as above"}, {"step": "Rh(acac)(cod)* → Rh(CH3C(O)CHC(CH2)O)(cod)* + H*", "rev-vdW-DF2": [-0.3, 0.44, 9.5, 10.1, 10.5], "r²SCAN+rVV10": [-0.43, 0.38, 10.1, 10.6, 11.0], "optB88-vdW": [-0.22, 0.55, 8.4, 9.2, 9.8], "RPBE": [-0.17, 0.55, 8.3, 9.1, 9.7], "bonds_at_the_saddle": "C–H 1.40 Å", "log10_prefactor": 14.0}, {"step": "Rh(acac)(cod)* → Rh(cyclo[CH2CH2CHCHCH2CHCHCH])(acac)* + H*", "rev-vdW-DF2": [-0.28, 0.74, 6.5, 7.6, 8.4], "r²SCAN+rVV10": [-0.43, 0.71, 6.8, 7.8, 8.6], "optB88-vdW": [-0.13, 0.89, 4.9, 6.2, 7.2], "RPBE": [0.23, 1.06, 3.1, 4.8, 6.0], "bonds_at_the_saddle": "C–H 1.54 Å", "log10_prefactor": 14.1}, {"step": "Rh(acac)(cod)* → Rh(acac)(cod)(g)", "rev-vdW-DF2": [2.69, 2.69, -8.6, -3.6, -0.1], "r²SCAN+rVV10": [3.38, 3.38, -16.0, -9.6, -5.2], "optB88-vdW": [2.74, 2.74, -9.2, -4.1, -0.5], "RPBE": [-0.5, 0.0, 13.0, 13.1, 13.1], "log10_prefactor": 20.0}], "(CH3)2NNH2*": [{"step": "(CH3)2NNH2* → N(CH3)2* + NH2*", "values": "as above"}, {"step": "(CH3)2NNH2* → CH3N(CH2)NH2* + H*", "rev-vdW-DF2": [-0.27, 0.7, 6.5, 7.6, 8.3], "r²SCAN+rVV10": [-0.35, 0.67, 6.8, 7.8, 8.5], "optB88-vdW": [-0.17, 0.81, 5.3, 6.6, 7.5], "RPBE": [-0.1, 0.85, 4.9, 6.2, 7.2], "bonds_at_the_saddle": "C–H 1.45 Å", "log10_prefactor": 13.7}, {"step": "(CH3)2NNH2* → (CH3)2NNH2(g)", "rev-vdW-DF2": [1.7, 1.7, 0.6, 3.6, 5.6], "r²SCAN+rVV10": [1.99, 1.99, -2.4, 1.1, 3.5], "optB88-vdW": [1.72, 1.72, 0.4, 3.4, 5.5], "RPBE": [0.36, 0.36, 13.0, 13.1, 13.1], "log10_prefactor": 18.5}], "acac*": [{"step": "acac* → CH3C(O)CHC(CH2)O* + H*", "values": "as above"}], "cod*": [{"step": "cod* → cyclo[CH2CH2CHCHCH2CHCHCH]* + H*", "rev-vdW-DF2": [-0.63, 0.23, 11.5, 11.7, 11.9], "r²SCAN+rVV10": [-0.7, 0.22, 11.5, 11.7, 11.9], "optB88-vdW": [-0.54, 0.31, 10.6, 11.0, 11.3], "RPBE": [-0.46, 0.35, 10.1, 10.6, 11.0], "bonds_at_the_saddle": "C–H 1.33 Å", "log10_prefactor": 13.7}, {"step": "cod* → cod(g)", "rev-vdW-DF2": [2.06, 2.06, -3.5, 0.4, 3.1], "r²SCAN+rVV10": [2.57, 2.57, -9.0, -4.1, -0.8], "optB88-vdW": [1.95, 1.95, -2.3, 1.3, 3.9], "RPBE": [-0.06, 0.0, 13.0, 13.1, 13.1], "log10_prefactor": 18.5}]}, "the_precursor_alone": {"about": "One dose and purge of the precursor on the clean face at 400 °C, in rev-vdW-DF2's simulation.", "gases_given_off_less_taken_up_per_nm2": {"H2(g)": 11, "CO(g)": 3.3, "Rh(acac)(cod)(g)": -1.7}, "left_on_each_nm2": {"CCHCHC*": 2.9, "CCHCHCHC*": 1.4}, "one_of_its_routes": "Rh(acac)(cod)(g) → Rh(s) + CCHCHCHC* + 3/2 CCHCHC* + 2 CO(g) + 13/2 H2(g)", "steps": [{"step": "Rh(acac)(cod)(g) → Rh(acac)(cod)*", "values": "as above"}, {"step": "Rh(acac)(cod)* → Rh(cod)* + acac*", "values": "as above"}, {"step": "Rh(cod)* → Rh(cyclo[CH2CH2CHCHCH2CHCHCH])* + H*", "values": "as above"}, {"step": "Rh(cyclo[CH2CH2CHCHCH2CHCHCH])* → Rh* + cyclo[CH2CH2CHCHCH2CHCHCH]*", "values": "as above"}, {"step": "cyclo[CH2CH2CHCHCH2CHCHCH]* → cyclo[CH2CHCHCHCH2CHCHCH]* + H*", "values": "as above"}, {"step": "cyclo[CH2CHCHCHCH2CHCHCH]* → cyclo[CCHCH2CHCHCHCH2CH]* + H*", "values": "as above"}, {"step": "cyclo[CCHCH2CHCHCHCH2CH]* → cyclo[CCCH2CHCHCHCH2CH]* + H*", "values": "as above"}, {"step": "cyclo[CCCH2CHCHCHCH2CH]* → cyclo[CCCH2CHCHCCH2CH]* + H*", "values": "as above"}, {"step": "cyclo[CCCH2CHCHCCH2CH]* → cyclo[CCCH2CHCHCCHCH]* + H*", "values": "as above"}, {"step": "cyclo[CCCH2CHCHCCHCH]* → cyclo[CCCHCHCCHCHCH]* + H*", "values": "as above"}, {"step": "cyclo[CCCHCHCCHCHCH]* → CCHCHCHCCHCHC*", "values": "as above"}, {"step": "acac* → CH3C(O)CHC(CH2)O* + H*", "values": "as above"}, {"step": "CH3C(O)CHC(CH2)O* → CH2C(O)CHC(CH2)O* + H*", "values": "as above"}, {"step": "CH2C(O)CHC(CH2)O* → CH2C(O)CHC(CH)O* + H*", "values": "as above"}, {"step": "CH2C(O)CHC(CH)O* → CH2C(O)CHCO* + CH*", "values": "as above"}, {"step": "CCHCHCHCCHCHC* → CCHCHCHC* + CHCHC*", "rev-vdW-DF2": [0.22, 1.32, 0.3, 2.7, 4.4], "r²SCAN+rVV10": [0.16, 1.37, -0.3, 2.2, 4.0], "optB88-vdW": [0.2, 1.28, 0.7, 3.0, 4.7], "RPBE": [0.06, 1.23, 1.3, 3.5, 5.1], "bonds_at_the_saddle": "C–C 2.01 Å", "log10_prefactor": 14.3}, {"step": "CH2C(O)CHCO* → CH2C(CH)O* + CO*", "values": "as above"}, {"step": "CH2C(CH)O* → CH2C(C)O* + H*", "values": "as above"}, {"step": "CH2C(C)O* → CH2CO* + C*", "values": "as above"}, {"step": "CH2CO* → CHCO* + H*", "values": "as above"}, {"step": "CHCO* → CO* + CH*", "values": "as above"}, {"step": "CO* → CO(g)", "times": "2", "values": "as above"}, {"step": "2 CH* → C2H2*", "times": "1/2", "rev-vdW-DF2": [0.46, 1.14, 0.6, 2.8, 4.3], "r²SCAN+rVV10": [0.57, 1.21, -0.1, 2.1, 3.7], "optB88-vdW": [0.4, 1.13, 0.7, 2.9, 4.4], "RPBE": [0.4, 1.13, 0.8, 2.9, 4.4], "bonds_at_the_saddle": "C–C 2.31 Å", "log10_prefactor": 12.8}, {"step": "C2H2* → CHC* + H*", "times": "1/2", "rev-vdW-DF2": [0.27, 0.97, 4.6, 6.2, 7.3], "r²SCAN+rVV10": [0.17, 0.93, 5.1, 6.6, 7.7], "optB88-vdW": [0.4, 1.09, 3.3, 5.1, 6.4], "RPBE": [0.39, 1.09, 3.3, 5.1, 6.4], "bonds_at_the_saddle": "C–H 1.61 Å", "log10_prefactor": 14.7}, {"step": "CHC* + CH* → CHCHC*", "times": "1/2", "rev-vdW-DF2": [0.07, 1.21, 0.1, 2.3, 3.9], "r²SCAN+rVV10": [0.16, 1.35, -1.4, 1.2, 2.9], "optB88-vdW": [0.0, 1.17, 0.5, 2.7, 4.2], "RPBE": [0.01, 1.19, 0.3, 2.5, 4.1], "bonds_at_the_saddle": "C–C 2.00 Å", "log10_prefactor": 13.0}, {"step": "CHCHC* + CH* → CHCHCHC*", "times": "1/2", "rev-vdW-DF2": [0.0, 0.92, 3.0, 4.7, 5.9], "r²SCAN+rVV10": [0.09, 1.05, 1.6, 3.6, 5.0], "optB88-vdW": [0.0, 0.94, 2.7, 4.5, 5.7], "RPBE": [0.01, 0.95, 2.7, 4.5, 5.7], "bonds_at_the_saddle": "C–C 1.94 Å", "log10_prefactor": 12.8}, {"step": "CHCHCHC* → CCHCHC* + H*", "times": "1/2", "values": "as above"}, {"step": "CHCHC* + C* → CCHCHC*", "rev-vdW-DF2": [-0.54, 0.99, 2.3, 4.2, 5.5], "r²SCAN+rVV10": [-0.39, 1.15, 0.7, 2.8, 4.3], "optB88-vdW": [-0.56, 1.0, 2.2, 4.1, 5.4], "RPBE": [-0.59, 0.99, 2.4, 4.2, 5.5], "bonds_at_the_saddle": "C–C 2.08 Å", "log10_prefactor": 12.9}, {"step": "2 H* → H2*, with no saddle by assumption", "times": "13/2", "values": "as above"}, {"step": "H2* → H2(g)", "times": "13/2", "values": "as above"}, {"step": "Rh* → Rh(s)", "values": "as above"}]}, "by_thermodynamics": {"about": "Each reactant's most favourable overall reaction by itself or with the film, whatever its rate, among the calculated solids and this network's gases, by rev-vdW-DF2's free energy at 300 °C.", "Rh(acac)(cod)": {"reaction": "Rh(acac)(cod)(g) → Rh(s) + 29/4 C(s) + CO2(g) + 19/4 CH4(g)", "electronic energy, and free energy at 200, 300 and 400 °C with each gas at 1 bar, in eV": {"rev-vdW-DF2": [-4.42, -7.87, -8.51, -9.13], "r²SCAN+rVV10": [-4.42, -7.87, -8.51, -9.14], "optB88-vdW": [-4.48, -7.93, -8.57, -9.19], "RPBE": [-4.36, -7.81, -8.45, -9.07]}, "agreement": "The functionals agree on the sign at 300 °C, where they differ by up to 0.12 eV, or 1% of its mean size."}, "(CH3)2NNH2": {"reaction": "(CH3)2NNH2(g) → N2(g) + 2 CH4(g)", "electronic energy, and free energy at 200, 300 and 400 °C with each gas at 1 bar, in eV": {"rev-vdW-DF2": [-1.71, -3.26, -3.54, -3.81], "r²SCAN+rVV10": [-1.76, -3.32, -3.59, -3.87], "optB88-vdW": [-1.83, -3.38, -3.66, -3.94], "RPBE": [-2.3, -3.86, -4.13, -4.41]}, "agreement": "The functionals agree on the sign at 300 °C, where they differ by up to 0.59 eV, or 16% of its mean size."}}, "decomposition_in_the_gas": {"method": "Single points in Gaussian bases in our DFT code, on PBE0-D3(BJ) structures, for the single steps that a search with the learned potential OrbMol-v2 found likeliest. Saddles have transition-state theory's rates, and bonds that break without one a ceiling, from rejoining at every collision. The rates are for 10 Pa of the vapour in 100 Pa of N2, and are forward ones alone, so less is lost where the products rejoin. Surfaces, chains and routes of several steps aren't counted, and can be far faster. Against 5 measured rates of silanes' and aluminium alkyls' eliminations at high pressure, the rates were off by a mean factor of 18.1 in ωB97M-V, 19.8 in PBE0-D3(BJ) and 86.0 in r²SCAN-D4. As free-energy barriers, in ωB97M-V, 8 differences between them of over 0.2 eV (0.68 on average) were 29% off, and 100% had the right sign. So ωB97M-V missed our pass mark (tenfold, with differences under 50% off and 85% right in sign). No transition metal's rate was checked, nor the slowing at low pressure. These rates aren't in the simulation.", "Rh(acac)(cod)": {"fastest_at_400_°C": "Rh(acac)(cod) → Rh(CH3)(cod) + CH3C(O)CHCO", "doubts": ["A cyclic diene can pass its hydrogens to the metal and on to another ligand, or lose them as H2, in several steps, which the total lacks."], "log10 of a ceiling on the calculated channels' forward rate per second at 200, 300 and 400 °C": {"ωB97M-V": [-12.1, -6.2, -2.0], "PBE0-D3(BJ)": [-12.2, -6.2, -2.1], "r²SCAN-D4": [-12.0, -6.1, -1.9], "ωB97M(2)": [-13.1, -7.0, -2.7], "CCSD(T)": [-12.6, -6.6, -2.4]}}, "(CH3)2NNH2": {"fastest_at_400_°C": "(CH3)2NNH2 → N(CH3)2 + NH2", "log10 of a ceiling on the calculated channels' forward rate per second at 200, 300 and 400 °C": {"ωB97M-V": [-9.6, -4.9, -1.7], "PBE0-D3(BJ)": [-8.5, -4.0, -1.1], "r²SCAN-D4": [-6.3, -2.5, 0.1], "ωB97M(2)": [-10.2, -5.3, -2.0], "CCSD(T)": [-9.4, -4.7, -1.6]}}}}, "simulated_growth": {"about": "Simulated every 25 °C. Growth is the metal's atoms a nm² in the last cycle, and counts from 0.15. It's unlimited, as in chemical vapour deposition, if it's over 30 or if a dose of the precursor by itself still deposits over a quarter as much after 200 to 1,900 s of it, on the shared steps, which lack any traps or routes that this cycle's add. That deposit may then still be changing, by tenfold or more. What one reactant deposits otherwise is named at about that share, and etching is a net loss of the metal. Such rates assume an endless supply of gas. Self-limited growth needn't be saturated, since the cycle may clear the residues that stop a reactant by itself. A window is where growth is self-limited, the metal's share of the deposit is within 9 at.% of the film's, the precursor doesn't go on depositing with its residues, and no foreign solid is named. One is named only if it's favoured at the end of every dose (in unlimited growth, of the precursor's), among the elements and the incomplete set of compounds, nearly all binary, that were calculated. The face also has to hold over one atom a nm² of each of its foreign elements, even if only in whole ligands, so a solid may be favoured within a window too. Of several, the one that gains most for each of its atoms is named, though another may be more stable. Where the cycles swing, and no solid passes that test in all of them, one that passes it in over half of them is named. Wherever growth passed those tests as self-limited, up to five cycles were also run with the precursor's dose 100 times as long, and likewise with that of any co-reactant with Al or Zn. The precursor's part of a deposit is its metal, and that co-reactant's is all the rest. Unless that part was then under 4.5 atoms a nm², or under 7.5 times the usual growth, whole runs followed with the dose 10 and 100 times as long, and one that swings gives its mean. A rise from one length to the next is steep if each usual dose's length adds over 0.15 atoms a nm², and over a quarter of the usual growth. Growth doesn't count as self-limited where that part passes 45 atoms a nm² (80 for the precursor on a metal, with a co-reactant of Si or B, or with one of Al or Zn where the precursor alone deposits under 0.15) with or after a steep rise, even if it then levels off. Where the hundredfold dose gave under 45, but over 13.5 and over 22.5 times the usual growth, a dose 1,000 times as long was run too, which counts only if its own rise is steep. All those runs start from the clean face, which a longer dose can poison sooner, so a rise can be missed. The amounts are given up to 400 °C, and not for the further runs. All four functionals put every checked deposition from a halide, a carbonyl or RuO4 too far uphill, by about half of its enthalpy's mean size, so a lack of growth, or etching, may be false even where they agree.", "doubt": "The precursor's carbon has no sink in the model's main runs, so any that stays shuts the face, and limits the growth by assumption. A lack of deposition by the precursor alone, or a window's upper end, is therefore no sign that it's stable. In the other limit, if its carbon can also become graphite with no barrier, which may be too easy, the precursor alone first goes on depositing at 375 °C in rev-vdW-DF2. Only bare C atoms and chains become graphite, so any other fragments can jam the face, and delay that by over 100 K.", "rev-vdW-DF2": {"outcomes": {"50 to 450 °C": "no growth of Rh, with solid C favoured", "475 to 650 °C": "self-limited growth, with solid C favoured"}, "°C": [100, 150, 200, 250, 300, 350, 400], "Rh in a cycle": [0, 0, 0, 0, 0, 0, 0.08], "Rh from the precursor alone, with no sink for its carbon": [0, 0, 0, 0, 0, 0, 0], "Rh from the precursor alone, if its residues can form solids, and its carbon graphite, with no barrier": [0, 0, 0, 0, 0, 0, 2.6], "C left in broken ligands by its first dose": [12, 18, 19, 18, 18, 18, 18], "at_400_°C_where_the_cycles_give_no_growth": {"left_on_each_nm2": {"N*": 4.6, "CCHCHC*": 2.8, "CCHCHCHC*": 1.3, "CN*": 0.23}, "most_limiting_step": "CH* + N* → HCN*, in the dose and purge of (CH3)2NNH2. Its barrier on the bare face is 1.59 eV. Made ten times faster both ways, it raises the growth a few cycles later from 0.08 to 0.19, the most of 63 tried that pile up no residue. Over the last 20 of 200 more cycles the mean growth is 0.19 with that haste, and 0.08 without."}}, "r²SCAN+rVV10": {"outcomes": {"50 to 500 °C": "no growth of Rh, with solid C favoured", "525 to 650 °C": "self-limited growth, with solid C favoured"}, "°C": [100, 150, 200, 250, 300, 350, 400], "Rh in a cycle": [0, 0, 0, 0, 0, 0, 0], "Rh from the precursor alone, with no sink for its carbon": [0, 0, 0, 0, 0, 0, 0], "Rh from the precursor alone, if its residues can form solids, and its carbon graphite, with no barrier": [0.0059, 0, 0, 0, 0, 0, 2.4], "C left in broken ligands by its first dose": [17, 18, 18, 18, 18, 18, 18], "at_400_°C_where_the_cycles_give_no_growth": {"left_on_each_nm2": {"N*": 5.8, "CCHCHC*": 3.7, "CCHCHCHC*": 0.64}, "most_limiting_step": "CH* + N* → HCN*, in the dose and purge of (CH3)2NNH2. Its barrier on the bare face is 1.72 eV. Made ten times faster both ways, it raises the growth a few cycles later from 2.6e-06 to 0.024, the most of 55 tried that pile up no residue. Over the last 20 of 200 more cycles the mean growth is 0.024 with that haste, and 2.5e-06 without."}}, "optB88-vdW": {"outcomes": {"50 to 375 °C": "no growth of Rh, with solid C favoured", "400 to 650 °C": "self-limited growth, with solid C favoured"}, "°C": [100, 150, 200, 250, 300, 350, 400], "Rh in a cycle": [0, 0, 0, 0, 0, 0.029, 0.19], "Rh from the precursor alone, with no sink for its carbon": [0.018, 0, 0, 0, 0, 0, 0], "Rh from the precursor alone, if its residues can form solids, and its carbon graphite, with no barrier": [0.021, 0, 0, 0, 0, 0, 0], "C left in broken ligands by its first dose": [14, 17, 22, 21, 20, 20, 19], "at_375_°C_where_the_cycles_give_no_growth": {"left_on_each_nm2": {"N*": 4.8, "CCHCHCHC*": 2.4, "CCHCHC*": 1.4, "CN*": 0.35}, "most_limiting_step": "CH* + N* → HCN*, in the dose and purge of (CH3)2NNH2. Its barrier on the bare face is 1.60 eV. Made ten times faster both ways, it raises the growth a few cycles later from 0.12 to 0.33, the most of 70 tried that pile up no residue. Over the last 20 of 200 more cycles the mean growth is 0.33 with that haste, and 0.12 without."}}, "RPBE": {"outcomes": {"50 to 75 °C": "no growth of Rh, with solid C favoured", "100 to 650 °C": "no growth of Rh"}, "°C": [100, 150, 200, 250, 300, 350, 400], "Rh in a cycle": [0, 0, 0, 0, 0, 0, 0], "Rh from the precursor alone, with no sink for its carbon": [0, 0, 0, 0, 0, 0, 0], "Rh from the precursor alone, if its residues can form solids, and its carbon graphite, with no barrier": [0, 0, 0, 0, 0, 0, 0], "C left in broken ligands by its first dose": [0, 0, 0, 0, 0, 0, 0], "at_400_°C_where_the_cycles_give_no_growth": {"left_on_each_nm2": {"N*": 4.7}, "most_limiting_step": "Rh(acac)(cod)* → Rh(cod)* + acac*, in the dose and purge of Rh(acac)(cod). Its barrier on the bare face is 0.08 eV. Made ten times faster both ways, it raises the growth a few cycles later from 1.2e-06 to 2.1e-06, the most of 66 tried that pile up no residue. Over the last 20 of 200 more cycles the mean growth is 2.3e-06 with that haste, and 1.2e-06 without."}}, "rev-vdW-DF2, if every adsorbate crowds every other": {"50 to 425 °C": "no growth of Rh, with solid C favoured", "450 to 475 °C": "self-limited growth, with solid C favoured", "500 to 650 °C": "self-limited growth"}}, "one_simulated_cycle": {"about": "Cycle 3 of rev-vdW-DF2's simulation at 475 °C, on each nm². Only the largest amounts are given.", "doses": [{"dose": "Rh(acac)(cod)", "gases_given_off_less_taken_up": {"HCN(g)": 1.4, "H2(g)": 1.2, "CO(g)": 0.46, "Rh(acac)(cod)(g)": -0.24, "CH2CO(g)": 0.021, "N2(g)": 0.0054}, "left_after_its_purge": {"CCHCHC*": 4.0, "N*": 1.6, "CCHCHCHC*": 0.23, "C*": 0.2, "C2*": 0.053}}, {"dose": "(CH3)2NNH2", "gases_given_off_less_taken_up": {"H2(g)": 66000, "HCN(g)": 41000, "(CH3)2NNH2(g)": -23000, "CH3NCH2(g)": 2800, "N2(g)": 1400, "NH3(g)": 7.2, "HN(CH3)2(g)": 0.0088}, "left_after_its_purge": {"CCHCHC*": 3.3, "N*": 3.0, "C*": 0.67, "CCHCHCHC*": 0.41, "C2*": 0.077, "CN*": 0.056}}]}, "simulated_window_up_to_400_°C": {"rev-vdW-DF2": "none", "r²SCAN+rVV10": "none", "optB88-vdW": "none", "RPBE": "none", "agreement": "No functional has one.", "rev-vdW-DF2, if every adsorbate crowds every other": "none", "self-limited growth, without the window's other conditions": {"rev-vdW-DF2": "none", "r²SCAN+rVV10": "none", "optB88-vdW": "400 °C", "RPBE": "none"}}}